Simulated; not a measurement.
{"formula": "Y2Cu", "space_group": "C2/m", "property": "orbital make-up of the electronic states", "method": {"name": "r²SCAN, with Löwdin's projections of the states", "program": "our DFT code", "known_error": "In our tests on 61 crystals, our DFT code and VASP agreed within 0.05 eV on a centre and 1 point on a share nine times in ten, but another choice of orbitals often changes a share by 10 to 60% of itself, and typically moves a centre by 0.1 eV, or by 0.3 for an early metal's d and 0.7 for a metal's p."}, "notes": ["Our DFT code projects the states on free atoms' orbitals, made orthogonal by Löwdin's method, and our own script averages over energy, so counts and shares are approximate.", "A shell's centre is the mean energy of the middle 80% of its filled states, over all its element's atoms, and its marks are the means around their 10% and 90% points. Its count includes its share of the bonds, so a formally empty shell has one too.", "Energies are from the Fermi level, and states are counted down to −12 eV, or −17 for Y 4d. A shell may have gaps between its marks, so its centre is a mean and needn't be a level. Weight in a distant band can pull a mark far out, and the centre too.", "Densities of states are of both spins, and are converged to about 5%, except beside narrow peaks and in dips. Those at the Fermi level are averaged over about 0.1 eV, so beside a steep edge they take in its tail.", "The rest of the states lies in shells that aren't named, such as most elements' outer s, or in no orbital, as between the atoms. Most metals' empty p shells aren't projected on, so their neighbours' counts and shares take in part of that weight.", "The d shell of Y is wide enough to take in part of the neighbours' states, so its weight in the filled states and at the Fermi level can be too high.", "The remaining notes are on the crystal's structure and ground state.", "r²SCAN can give a metal moments that are too large, or that the real one lacks, and can choose the wrong order."], "caution": "The crystal's structure or ground state is in some doubt; see the notes after the results.", "structure": {"cell": {"a": 12.645, "b": 3.667, "c": 8.202, "beta": 126.05}, "sites": [["Y", "4i", 0.0912, 0, 0.3853], ["Y", "4i", 0.3387, 0, 0.93], ["Cu", "4i", 0.3811, 0, 0.3243]], "relaxed_in": "r²SCAN", "starting_structure": "a calculated one from the Alexandria database"}, "values": {"filled_shells": {"Y 4d": {"electrons_per_atom": 2.1, "centre_eV": -1.39, "lower_mark_eV": -3.6, "upper_mark_eV": -0.2}, "Cu 3d": {"electrons_per_atom": 9.7, "centre_eV": -3.39, "lower_mark_eV": -3.7, "upper_mark_eV": -3.0}}, "states_at_the_fermi_level_per_eV_per_atom": 0.81, "mean_states_per_eV_per_atom_in_ranges_from_the_fermi_level": {"−1.5 to 0 eV": 0.78, "−0.3 to 0 eV": 0.81, "0 to 0.3 eV": 0.85, "0 to 1.5 eV": 1.11}, "shares_at_the_fermi_level_percent": {"Y 4d": 76, "Cu 3d": 3, "the rest": 21}, "states_at_the_fermi_level_per_eV_per_atom_of_its_element": {"Y 4d": 0.92, "Cu 3d": 0.072}}, "ground_state": {"method": "r²SCAN", "program": "our DFT code", "energy_above_hull_meV_per_atom": 21, "magnetic_order": "ferromagnetic", "kind_of_order_is_decided_in_this_method": false}, "notes_on_the_results": {"notes": ["Within 1.5 eV of the Fermi level the density of states, per eV and atom and averaged over about 0.1 eV, is highest (1.33) at +1.05 eV. Within 1.5 eV of the Fermi level it is lowest (0.46) at the lower end of that range.", "The remaining notes are on the crystal's structure and ground state.", "Another structure of this formula, one built by analogy with a form of Y₂Au, in space group Pnma, lies 18 meV per atom below the crystal.", "The magnetic order is undecided, since a rougher run with opposed spins, which are slight within the atomic spheres, ended near or below parallel spins and wasn't followed up."]}, "run_times": {"this_property": ["Our DFT code, r²SCAN single point with density of states (6 atoms, 11×11×11 k-mesh, 20×20×20 k-mesh for the density of states, spin-polarised): 3.4 min on 16 vCPUs (AMD EPYC)."]}}